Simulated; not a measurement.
{"formula": "Cs2BaI2Cl2", "space_group": "I4/mmm", "property": "relaxed structure and formation energy", "method": {"name": "r²SCAN+rVV10", "program": "dft"}, "notes": ["A learned potential took the relaxation's first steps, and DFT finished it. No distortion of lower symmetry was looked for, except any that an order of spins or orbitals brings, so the crystal may be unstable against one.", "The values with spin–orbit coupling rest on a further run, with no atom moved. All the others leave it out.", "The hull is built from a list of measured and predicted phases of these elements, in the same method. Most of those were relaxed by a learned potential and then loosely by DFT, which in a few left the potential's cell as it was.", "The formation energy is relative to bcc Cs, bcc Ba, solid I₂ and Cl₂ molecules.", "Our list of phases has no other structure of this formula, so none was compared.", "The gap of a halide in r²SCAN+rVV10 is typically 25 to 35% too narrow, by our tests.", "With spin–orbit coupling a gap in r²SCAN+rVV10 is usually too narrow, so it needn't be nearer the real one than the gap without."], "values": {"formation_energy_eV_per_atom": -2.231, "energy_above_hull_meV_per_atom": 97, "cohesive_energy_eV_per_atom": 3.56, "band_gap_eV": 4.51, "gap_is_direct": true, "least_direct_gap_eV": 4.51, "density_g_per_cm3": 3.61, "volume_Å3_per_atom": 47.85, "magnetic_order": "none", "formation_energy_with_spin_orbit_eV_per_atom": -2.224, "band_gap_with_spin_orbit_eV": 4.21, "least_direct_gap_with_spin_orbit_eV": 4.21, "dimensions_of_bonding": 3, "is_polar": false, "nearest_neighbours_Å": {"Ba–Cl": 2.94, "Ba–I": 3.38, "Cs–I": 3.76}, "neighbours": {"Cs": "5 I (1 at 3.76 and 4 at 4.24 Å) and 4 Cl at 3.90 Å", "Ba": "4 Cl at 2.94 Å and 2 I at 3.38 Å [BaCl₄I₂ octahedron]", "I": "1 Ba at 3.38 Å and 5 Cs (1 at 3.76 and 4 at 4.24 Å)", "Cl": "2 Ba at 2.94 Å (180° apart) and 4 Cs at 3.90 Å"}, "lowest_mixture_of_other_formulas": [{"formula": "CsI", "space_group": "Pm-3m", "share_of_atoms": 0.571, "formation_energy_eV_per_atom": -1.802, "structure_is_from": "the Materials Project"}, {"formula": "BaCl2", "space_group": "Pnma", "share_of_atoms": 0.429, "formation_energy_eV_per_atom": -3.03, "structure_is_from": "the Materials Project"}], "energy_above_that_mixture_meV_per_atom": 97}, "structure": {"cell": {"a": 5.877, "c": 19.396}, "sites": [["Cs", "4e", 0, 0, 0.3681], ["Ba", "2a", 0, 0, 0], ["I", "4e", 0, 0, 0.1742], ["Cl", "4c", 0, 0.5, 0]], "relaxed_in": "r²SCAN+rVV10", "before_relaxation": {"source": "a calculated one from the Alexandria database", "space_group": "I4/mmm", "cell": {"a": 6.005, "c": 20.035}, "sites": [["Cs", "4e", 0, 0, 0.3634], ["Ba", "2a", 0, 0, 0], ["I", "4e", 0, 0, 0.172], ["Cl", "4c", 0, 0.5, 0]]}}, "notes_on_the_results": {"notes": ["Through its 2 I and 4 Cl, Ba shares corners with 4 Ba (Ba–Cl–Ba 180°). That count leaves out Cs.", "No moments survive from a start with parallel spins.", "The band gap is direct, at Γ."], "on_the_method": {"known_error": "On compounds with a large volume per atom in our tests, it missed measured formation enthalpies by 0.06 eV per atom and volumes by 1.7% on average. Its competing phases and elements may have used any of our builds. Put on one zero, their energies agreed within 0.13 meV per atom in nine of ten, but about one magnetic run in fifty ended in another state."}}, "run_times": {"relaxation_and_ground_state": ["The learned potential PET-MAD, first guess at the structure, which DFT may not use (7 atoms): 9 s on 4 vCPUs (AMD EPYC).", "r²SCAN+rVV10 single point, 2 runs (7 atoms): 10 s (25 k-points) and 20 s (32 k-points, spin-polarised) on 4 vCPUs (Intel Xeon).", "r²SCAN+rVV10 relaxation (7 atoms, 32 k-points, 7 steps): 19 s on 4 vCPUs (Intel Xeon).", "r²SCAN+rVV10 relaxation (7 atoms, 147 k-points, 2 steps): 6 s on 16 vCPUs (Intel Xeon).", "r²SCAN+rVV10 single point with band energies, 2 runs (7 atoms, 32 k-points): 16 s (bands at 17 k-points) and 26 s (bands at 39 k-points) on 4 vCPUs (Intel Xeon).", "r²SCAN+rVV10+SOC single point with band energies, 2 runs (7 atoms, 25 k-points): 9 s (bands at 8 k-points) and 14 s (with a search for the band edges over many further k-points) on 16 vCPUs (Intel Xeon).", "Together these used 14 vCPU-minutes."]}}